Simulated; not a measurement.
{"series": "Permittivity and gap: anatase TiO₂ with n times 1 Ca for Ti and 1 O vacancy, in the lowest arrangement found, stress-free", "what_changes": "the share", "about": "These values are gathered from the members' own records, and the series may have further members that aren't given here. A pair of members is compared in the methods that have both. The methods disagree on it if two put it in opposite orders, each by more than any stated margin, and it's otherwise too close to tell if one is within that margin. Signs are counted likewise. A percentage is null where the mean size is within the margin. Agreement between methods doesn't show that they're right.", "quantities": [{"quantity": "1000 over the mean static permittivity", "methods_and_checks": [{"for": ["n = 0"], "about": "DFT in VASP at 0 K, in small ordered cells, from structures that the learned potential PET-MAD proposed. Each functional has its own relaxations. A ferroelectric cell's permittivity is that of one frozen domain. So a dopant or strain that makes it more polar can lower it here, and yet raise it at room temperature, by bringing the Curie point nearer. No such permittivity has a check against measurements. Of the checks against measurements that bear on such cells, r²SCAN+rVV10 passed 1 and missed 2, as the members' records say."}, {"for": ["n = 1 in 16 formula units, Ti₁₅CaO₃₁", "n = 1 in 12 formula units, Ti₁₁CaO₂₃", "n = 1 in 8 formula units, Ti₇CaO₁₅", "n = 2 in 8 formula units, Ti₆Ca₂O₁₄"], "about": "DFT in VASP at 0 K, in small ordered cells, from structures that the learned potential PET-MAD proposed. Each functional has its own relaxations. A ferroelectric cell's permittivity is that of one frozen domain. So a dopant or strain that makes it more polar can lower it here, and yet raise it at room temperature, by bringing the Curie point nearer. No such permittivity has a check against measurements. Of the checks against measurements that bear on such cells, r²SCAN+rVV10 passed 1 and missed 3, as the members' records say. It missed the check of changes with doping and alloying. A doped cell is one arrangement in one shape of cell, either of which can decide the sign of a change."}], "members": [{"member": "n = 0", "r²SCAN+rVV10": 21.0, "PBEsol": 19.3, "LDA": 22.4}, {"member": "n = 1 in 16 formula units, Ti₁₅CaO₃₁", "note": "By formal charges, its ions' shifts give a polarisation in µC/cm² of 1.9 in r²SCAN+rVV10, 2 in PBEsol and 1 in the LDA. Its own record lists a doubt.", "r²SCAN+rVV10": 22.7, "PBEsol": 20.6, "LDA": 15.2}, {"member": "n = 1 in 12 formula units, Ti₁₁CaO₂₃", "note": "By formal charges, its ions' shifts give a polarisation in µC/cm² of 1.8 in r²SCAN+rVV10, 1.8 in PBEsol and 2 in the LDA.", "r²SCAN+rVV10": 25.6, "PBEsol": 23.4, "LDA": 29.6}, {"member": "n = 1 in 8 formula units, Ti₇CaO₁₅", "note": "The anatase cell is at the edge of what counts as that phase, since in r²SCAN+rVV10 and the LDA its bonds or its shape have changed by more than the search itself allowed. The anatase cell ends in another form in PBEsol than in r²SCAN+rVV10 and the LDA, so their values are for different structures, in which some distances differ by about 1.5 Å or more, even at one volume. Its own record lists a doubt.", "r²SCAN+rVV10": 29.0, "PBEsol": 22.0, "LDA": 31.7}, {"member": "n = 2 in 8 formula units, Ti₆Ca₂O₁₄", "note": "The anatase cell is at the edge of what counts as that phase, since in r²SCAN+rVV10 its bonds or its shape have changed by more than the search itself allowed. The anatase cell ends in a different form in each functional, so their values are for different structures, in which some distances differ by about 1.7 Å or more, even at one volume. Its own record lists a doubt.", "r²SCAN+rVV10": 50.1, "PBEsol": 72.0, "LDA": 48.5}], "agreement": {"margin": 0.5, "all methods": {"on_each_member's_sign": {"agree": 5, "disagree": 0}, "on_each_pair's_order": {"agree": 8, "disagree": 2}}, "PBEsol against r²SCAN+rVV10": {"on_each_member's_sign": {"agree": 5, "disagree": 0}, "on_each_pair's_order": {"agree": 9, "disagree": 1}, "mean_difference": 1.78, "mean_absolute_difference_as_percent_of_the_mean_size": 23.5, "mean_absolute_difference_in_changes_between_members_as_percent_of_their_mean_size": 90.4}, "LDA against r²SCAN+rVV10": {"on_each_member's_sign": {"agree": 5, "disagree": 0}, "on_each_pair's_order": {"agree": 9, "disagree": 1}, "mean_difference": -0.2, "mean_absolute_difference_as_percent_of_the_mean_size": 11.6, "mean_absolute_difference_in_changes_between_members_as_percent_of_their_mean_size": 42.3}}}, {"quantity": "the permittivity between fields of ±1 MV/cm along the most polarisable axis", "methods_and_checks": [{"for": ["n = 0"], "about": "DFT in VASP at 0 K, in small ordered cells, from structures that the learned potential PET-MAD proposed. Each functional has its own relaxations. Of the checks against measurements that bear on such cells, r²SCAN+rVV10 passed none and missed 1, as the members' records say."}, {"for": ["n = 1 in 16 formula units, Ti₁₅CaO₃₁", "n = 1 in 12 formula units, Ti₁₁CaO₂₃", "n = 1 in 8 formula units, Ti₇CaO₁₅", "n = 2 in 8 formula units, Ti₆Ca₂O₁₄"], "about": "DFT in VASP at 0 K, in small ordered cells, from structures that the learned potential PET-MAD proposed. Each functional has its own relaxations. Of the checks against measurements that bear on such cells, r²SCAN+rVV10 passed none and missed 1, as the members' records say. A doped cell is one arrangement in one shape of cell, either of which can decide the sign of a change."}], "members": [{"member": "n = 0", "r²SCAN+rVV10": 57.3, "PBEsol": 62.6, "LDA": 53.1}, {"member": "n = 1 in 16 formula units, Ti₁₅CaO₃₁", "note": "Its own record lists a doubt.", "r²SCAN+rVV10": 52.7, "PBEsol": 60.3, "LDA": 44.3}, {"member": "n = 1 in 12 formula units, Ti₁₁CaO₂₃", "r²SCAN+rVV10": 54.5, "PBEsol": 59.9, "LDA": 44.4}, {"member": "n = 1 in 8 formula units, Ti₇CaO₁₅", "note": "The anatase cell is at the edge of what counts as that phase, since in r²SCAN+rVV10 and the LDA its bonds or its shape have changed by more than the search itself allowed. The anatase cell ends in another form in PBEsol than in r²SCAN+rVV10 and the LDA, so their values are for different structures, in which some distances differ by about 1.5 Å or more, even at one volume. Its own record lists a doubt.", "r²SCAN+rVV10": 38.7, "PBEsol": 65.4, "LDA": 33.0}, {"member": "n = 2 in 8 formula units, Ti₆Ca₂O₁₄", "note": "The anatase cell is at the edge of what counts as that phase, since in r²SCAN+rVV10 its bonds or its shape have changed by more than the search itself allowed. The anatase cell ends in a different form in each functional, so their values are for different structures, in which some distances differ by about 1.7 Å or more, even at one volume. Its own record lists a doubt.", "r²SCAN+rVV10": 22.8, "PBEsol": 16.5, "LDA": 23.9}], "agreement": {"margin": 1.6, "all methods": {"on_each_member's_sign": {"agree": 5, "disagree": 0}, "on_each_pair's_order": {"agree": 6, "disagree": 3, "too_close_to_tell": 1}}, "PBEsol against r²SCAN+rVV10": {"on_each_member's_sign": {"agree": 5, "disagree": 0}, "on_each_pair's_order": {"agree": 6, "disagree": 3, "too_close_to_tell": 1}, "mean_difference": 7.74, "mean_absolute_difference_as_percent_of_the_mean_size": 22.7, "mean_absolute_difference_in_changes_between_members_as_percent_of_their_mean_size": 80.5}, "LDA against r²SCAN+rVV10": {"on_each_member's_sign": {"agree": 5, "disagree": 0}, "on_each_pair's_order": {"agree": 9, "disagree": 0, "too_close_to_tell": 1}, "mean_difference": -5.46, "mean_absolute_difference_as_percent_of_the_mean_size": 13.1, "mean_absolute_difference_in_changes_between_members_as_percent_of_their_mean_size": 31.4}}}, {"quantity": "the gap, in eV", "methods_and_checks": [{"for": ["n = 0"], "about": "DFT in VASP at 0 K, in small ordered cells, from structures that the learned potential PET-MAD proposed. Each functional has its own relaxations, but for the hybrids and any G₀W₀, which are on the r²SCAN+rVV10 structures. Of the checks against measurements that bear on such cells, HSE06 passed 1 and missed none, as the members' records say."}, {"for": ["n = 1 in 16 formula units, Ti₁₅CaO₃₁", "n = 1 in 12 formula units, Ti₁₁CaO₂₃", "n = 1 in 8 formula units, Ti₇CaO₁₅", "n = 2 in 8 formula units, Ti₆Ca₂O₁₄"], "about": "DFT in VASP at 0 K, in small ordered cells, from structures that the learned potential PET-MAD proposed. Each functional has its own relaxations, but for the hybrids and any G₀W₀, which are on the r²SCAN+rVV10 structures. Of the checks against measurements that bear on such cells, HSE06 passed 1 and missed none, as the members' records say. A doped cell is one arrangement in one shape of cell, either of which can decide the sign of a change."}], "members": [{"member": "n = 0", "r²SCAN+rVV10": 2.55, "PBEsol": 2.14, "LDA": 2.11, "HSE06": 3.69, "dielectric-dependent hybrid": 3.5, "G₀W₀": 3.91}, {"member": "n = 1 in 16 formula units, Ti₁₅CaO₃₁", "note": "Its own record lists a doubt.", "r²SCAN+rVV10": 2.63, "PBEsol": 2.25, "LDA": 2.24, "HSE06": 3.75, "dielectric-dependent hybrid": 3.7}, {"member": "n = 1 in 12 formula units, Ti₁₁CaO₂₃", "r²SCAN+rVV10": 3.03, "PBEsol": 2.64, "LDA": 2.66, "HSE06": 4.19, "dielectric-dependent hybrid": 4.16}, {"member": "n = 1 in 8 formula units, Ti₇CaO₁₅", "note": "The anatase cell is at the edge of what counts as that phase, since in r²SCAN+rVV10 and the LDA its bonds or its shape have changed by more than the search itself allowed. The anatase cell ends in another form in PBEsol than in r²SCAN+rVV10 and the LDA, so their values are for different structures, in which some distances differ by about 1.5 Å or more, even at one volume. Its own record lists a doubt.", "r²SCAN+rVV10": 2.98, "PBEsol": 2.36, "LDA": 2.52, "HSE06": 4.19, "dielectric-dependent hybrid": 4.11}, {"member": "n = 2 in 8 formula units, Ti₆Ca₂O₁₄", "note": "The anatase cell is at the edge of what counts as that phase, since in r²SCAN+rVV10 its bonds or its shape have changed by more than the search itself allowed. The anatase cell ends in a different form in each functional, so their values are for different structures, in which some distances differ by about 1.7 Å or more, even at one volume. Its own record lists a doubt.", "r²SCAN+rVV10": 3.59, "PBEsol": 2.91, "LDA": 3.2, "HSE06": 4.84, "dielectric-dependent hybrid": 5.1}], "agreement": {"margin": 0.02, "all methods": {"on_each_member's_sign": {"agree": 5, "disagree": 0}, "on_each_pair's_order": {"agree": 9, "disagree": 0, "too_close_to_tell": 1}}, "PBEsol against r²SCAN+rVV10": {"on_each_member's_sign": {"agree": 5, "disagree": 0}, "on_each_pair's_order": {"agree": 10, "disagree": 0}, "mean_difference": -0.496, "mean_absolute_difference_as_percent_of_the_mean_size": 16.8, "mean_absolute_difference_in_changes_between_members_as_percent_of_their_mean_size": 33.5}, "LDA against r²SCAN+rVV10": {"on_each_member's_sign": {"agree": 5, "disagree": 0}, "on_each_pair's_order": {"agree": 10, "disagree": 0}, "mean_difference": -0.41, "mean_absolute_difference_as_percent_of_the_mean_size": 13.9, "mean_absolute_difference_in_changes_between_members_as_percent_of_their_mean_size": 9.3}, "HSE06 against r²SCAN+rVV10": {"on_each_member's_sign": {"agree": 5, "disagree": 0}, "on_each_pair's_order": {"agree": 9, "disagree": 0, "too_close_to_tell": 1}, "mean_difference": 1.18, "mean_absolute_difference_as_percent_of_the_mean_size": 39.8, "mean_absolute_difference_in_changes_between_members_as_percent_of_their_mean_size": 13.3}, "dielectric-dependent hybrid against r²SCAN+rVV10": {"on_each_member's_sign": {"agree": 5, "disagree": 0}, "on_each_pair's_order": {"agree": 10, "disagree": 0}, "mean_difference": 1.16, "mean_absolute_difference_as_percent_of_the_mean_size": 39.2, "mean_absolute_difference_in_changes_between_members_as_percent_of_their_mean_size": 47.6}}}]}